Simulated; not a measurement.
{"formula": "NbRu6In5", "space_group": "Cmmm", "property": "Mössbauer parameters", "of": {"nucleus": "99Ru"}, "method": {"name": "r²SCAN", "program": "dft", "known_error": "In our tests its isomer shifts missed 11 measured ones by 0.06 mm/s on average, of a range of 1.9."}, "notes": ["The parameters are for atoms at rest. Velocities are for the γ ray of 89.4 keV. The coupling is eQVzz, for the excited level's tabulated quadrupole moment Q of +231 mb (Stone, IAEA, INDC(NDS)-0833, 2021). A site's number counts its element's sites in the structure's order.", "The isomer shift is against Ru metal, from the density at the nucleus by a straight line that is fitted to the measured shifts of 11 sites. Four of those are complex ions, which we calculated in salts of our own choice. We haven't compared this nucleus's calculated couplings with measured ones.", "Spin–orbit coupling is left out, which can move the gradients at and beside In. In our tests it moved some heavy elements' by next to nothing, and Bi's in Bi₂Se₃ by over half."], "values": {"sites": {"Ru1": {"isomer_shift_mm_per_s": -0.61, "quadrupole_coupling_mm_per_s": -0.13, "Vzz_1e21_V_per_m2": -1.63, "asymmetry": 0.79, "Vzz_axis": "along b"}, "Ru2": {"isomer_shift_mm_per_s": -0.68, "quadrupole_coupling_mm_per_s": 0.12, "Vzz_1e21_V_per_m2": 1.51, "asymmetry": 0.13, "Vzz_axis": "along b"}}, "mean_isomer_shift_mm_per_s": -0.65}, "structure": {"cell": {"a": 4.509, "b": 13.506, "c": 6.403}, "sites": [["Nb", "2a", 0, 0, 0], ["Ru", "4l", 0, 0.5, 0.2454], ["Ru", "8n", 0, 0.164, 0.2459], ["In", "2d", 0, 0, 0.5], ["In", "4i", 0, 0.3341, 0], ["In", "4j", 0, 0.3332, 0.5]], "relaxed_in": "r²SCAN", "starting_structure": "a guess, made by putting other elements into a known structure and scaling its cell"}, "ground_state": {"method": "r²SCAN", "program": "dft", "energy_above_hull_meV_per_atom": 105, "magnetic_order": "none"}, "notes_on_the_results": {"notes": ["By Löwdin's projections, Ru1's d orbitals hold 7.54 electrons, and dxy + dx²−y² − (dxz + dyz)/2 − dz² is −0.07, with z along the axis of Vzz; Ru2's d orbitals hold 7.57 electrons, and dxy + dx²−y² − (dxz + dyz)/2 − dz² is +0.05, with z along the axis of Vzz. These counts move charge from anions to cations, so they compare only between sites with like neighbours, and to about 0.03 electron. A positive imbalance makes Vzz more positive, but uneven p orbitals, which aren't counted, often outweigh it."]}, "run_times": {"this_property": ["r²SCAN single point with electric field gradients, 2 runs (12 atoms): 9 s (480 k-points) and 15 s (960 k-points) on 16 vCPUs (AMD EPYC).", "r²SCAN single point (12 atoms, 480 k-points): 14 s on 16 vCPUs (AMD EPYC).", "Together these used 10 vCPU-minutes."]}}